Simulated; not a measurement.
{"formula": "ScSbTe3", "space_group": "Pnma", "property": "self-trapping of a carrier as a small polaron", "of": {"carrier": "electron"}, "method": {"name": "r²SCAN+rVV10 supercell at one k-point, searched from several distortions in PBEsol, with the carrier's self-interaction avoided by taking its energy from an orbital of the distorted, neutral cell and its forces from a run with a twentieth of it", "program": "VASP 6.6.1, with our DFT code for the permittivities", "known_error": "In 34 cases in oxides and halides, of which only three were free holes, it agreed with measurement on whether a carrier traps itself."}, "notes": ["A starting distortion around a single atom was calculated for Sc and Sb, and for no other element.", "Only a few of the crystal's bonds and sites were distorted, so a trap elsewhere isn't ruled out.", "The values leave out spin–orbit coupling.", "The remaining notes are on the crystal's structure and ground state.", "Without spin–orbit coupling, a narrow gap in r²SCAN+rVV10 of a compound of Sb, Te, Hg or Tl can be too wide as well as too narrow.", "With spin–orbit coupling a gap in r²SCAN+rVV10 is usually too narrow, so it needn't be nearer the real one than the gap without."], "caution": "The crystal's structure or ground state is in some doubt; see the notes after the results.", "values": {"trapping_energy_eV": 0.0}, "structure": {"cell": {"a": 10.54, "b": 4.187, "c": 14.708}, "sites": [["Sc", "4c", 0.1518, 0.25, 0.0357], ["Sb", "4c", 0.047, 0.25, 0.6447], ["Te", "4c", 0.1666, 0.25, 0.4688], ["Te", "4c", 0.2885, 0.25, 0.2102], ["Te", "4c", 0.4944, 0.25, 0.6212]], "relaxed_in": "r²SCAN+rVV10", "starting_structure": "a calculated one from the Alexandria database"}, "ground_state": {"method": "r²SCAN+rVV10", "program": "our DFT code", "energy_above_hull_meV_per_atom": 21, "magnetic_order": "none"}, "notes_on_the_results": {"notes": ["The supercell has 60 atoms, and its images lie 10.5 Å apart. In that cell, at one mean-value k-point, away from Γ, VASP relaxed five starting distortions with PBEsol, in which none bound the electron, and then the likeliest of them with r²SCAN+rVV10. In r²SCAN+rVV10, at that k-point, the undistorted cell's lowest empty orbital is 40% on Te, 36% on Sb and 24% on Sc, counting only what lies within spheres about the atoms, which would miss much of it if it is s-like.", "No self-trapped electron was found. From the likeliest starting structure it spread too far to count as localised in both functionals, even when the forces that it exerts on the atoms were artificially increased. So the trapping energy is given as 0. A large polaron, wider than the cell, isn't ruled out.", "The remaining notes are on the crystal's structure and ground state.", "The ground state's band edges weren't searched for again with spin–orbit coupling, so its gap with that may be too wide."]}, "run_times": {"this_property": ["Our DFT code, r²SCAN single point, 2 runs (20 atoms): 11 s (16 k-points) and 35 s (60 k-points) on 4 vCPUs.", "Our DFT code, r²SCAN single point with band energies, 2 runs (20 atoms, 48 k-points): 9 s (bands at 12 k-points) and 27 s (bands at 75 k-points) on 16 vCPUs (AMD EPYC).", "Our DFT code, r²SCAN DFPT Γ-point phonons, permittivity and Born charges with their ground state (20 atoms, 48 k-points, 180-point k-mesh for the density and further k-points of its own for the field's response): 19 s on one H100 GPU.", "Our DFT code, r²SCAN DFPT Γ-point phonons with their ground state (20 atoms, 144 k-points): 6.0 min on 16 vCPUs (AMD EPYC).", "pydefect, finite-size charge corrections: 4 s on 4 vCPUs (AMD EPYC)."]}}